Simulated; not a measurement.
{"formula": "MnGe2", "space_group": "I4/mcm", "property": "optical response and colour of a metal", "method": {"name": "r²SCAN", "program": "dft", "known_error": "In our tests on 21 metals, its reflectance near 633 nm missed the measured one by 4 percentage points in the median, but by 19 to 28 in copper, TiN and AuAl₂, and in an earlier test by 38 in VN."}, "notes": ["The spectrum is that of independent particles, without local fields or spin–orbit coupling. The free electrons' damping isn't calculated, but taken as 0.1 eV. The transitions between bands are smeared by 0.1 eV, and their lifetimes, which would smooth peaks and dips, are left out.", "A reflectance is a flat surface's at normal incidence, and the colour is that of its mirror reflection in daylight. They and ε are means over polarisations. The film is free-standing and has that mean ε, and the sunlight is AM1.5G. The sphere is far smaller than the wavelength, and a value for a range is a mean over photon energy. The dip is the lowest clear local minimum from 390 to 750 nm, and its place is only rough.", "These are the figures of the magnetic order that is given, and can change much with that order. The plasma energy and colour can be far off if the moments are false. Its magnetic order, with its orbitals, has less symmetry than the structure, and so adds to any difference between polarisations. Domains, or warmth, would average that part out.", "The lowest plasmon is taken as the first energy at which ε₁ rises through zero with an ε₂ under 2, or under 5 if that zero is sharp. The strongest peak of energy loss can lie far higher. Over 8 eV ε₁ often grazes zero, so the plasmon can be many eV wide, and another zero could have counted. Its energy hasn't been tested against measurement.", "The remaining notes are on the crystal's structure and ground state.", "r²SCAN can give a metal moments that are too large, or that the real one lacks, and can choose the wrong order."], "caution": "The crystal's structure or ground state is in some doubt; see the notes after the results.", "structure": {"cell": {"a": 6.015, "c": 5.041}, "sites": [["Mn", "4a", 0, 0, 0.25], ["Ge", "8h", 0.1551, 0.6551, 0]], "relaxed_in": "r²SCAN", "starting_structure": "a calculated one from the Materials Project"}, "values": {"unscreened_plasma_energy_of_free_electrons_eV": 4.37, "polarisation_of_plasmon_and_onset": "across c", "lowest_plasmon_eV": 18.34, "interband_onset_eV": null, "reflectance_percent": {"450 nm": 57, "550 nm": 53, "633 nm": 55, "650 nm": 55}, "permittivity_at_633_nm": {"ε1": 5.0, "ε2": 26}, "dip_in_reflectance": {"wavelength_nm": 560, "reflectance_percent": 53}, "interband_ε2": {"0.5 eV": 87, "0.75 eV": 54, "1 eV": 43, "1.25 eV": 31, "1.5 eV": 28, "2 eV": 26, "3 eV": 25, "5 eV": 13}, "colour_CIELAB": {"L*": 79, "a*": 1, "b*": -3, "C*": 3}, "sunlight_absorbed_by_an_opaque_piece_percent": 39, "daylight_through_a_10_nm_film_percent": 17, "width_of_hyperbolic_range_eV": null, "absorption_of_a_small_sphere_in_water_um2_per_um3": {"400 to 700 nm": 9.4, "700 to 1350 nm": 4.6}, "mean_interband_ε2_from_800_to_2500_nm": 45}, "ground_state": {"method": "r²SCAN", "program": "dft", "energy_above_hull_meV_per_atom": 172, "magnetic_order": "antiferromagnetic"}, "notes_on_the_results": {"notes": ["The free electrons' plasma energy is 4.37 eV (4.4 across c and 4.3 along c). The plasmon is given for light polarised across c, where the crystal conducts best. That polarisation's ε₁ first rises through zero at 1.60 eV, but with an ε₂ of 25 that is too damped to count as a plasmon. The lowest zero that is sharp, or has little loss, is the plasmon at 18.34 eV.", "For light polarised across c, the ε₂ of the transitions between bands is already over 1 at 0.3 eV, the lowest energy that is looked at, so no onset is given. A clear window, in which it stays under 1 just above the plasmon, is looked for only where the plasmon lies under 5 eV.", "At 633 nm, depending on the polarisation, the reflectance runs from 53 to 56%, a contrast of 4 points by the unrounded values.", "The absorption of a small sphere of it in water has no strong, clear peak between 0.5 and 5 eV, but rises to 38 μm² per μm³ by 5 eV. The sphere's plasmon needs ε₁ near −3.5 and a small ε₂.", "From 2.65 eV to 3.22 eV, ε₁ is negative for one polarisation and positive for another, and that is the widest of several such stretches. But to count as hyperbolic it has to be larger in size than ε₂ in both, and no such range is 0.05 eV wide. Within that stretch it comes nearest at 2.92 eV, where ε is 0.00 + 25i across c and −0.26 + 27i along c.", "The order of its spins splits polarisations that the structure makes alike, so its contrast between polarisations and any hyperbolic range may owe something to that order, and aren't given as values.", "The remaining notes are on the crystal's structure and ground state.", "In its magnetic order, a distortion shifts atoms by up to 0.02 Å, which is averaged out in the structure that is given."]}, "run_times": {"this_property": ["r²SCAN single point with independent-particle optics (12 atoms, 500 k-points, 76 empty bands, spin-polarised): 22 min on 16 vCPUs (AMD EPYC)."]}}